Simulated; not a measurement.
{"formula": "KCuPO4", "space_group": "Pbca", "property": "band gap", "method": {"name": "HSE06, without phonons or spin–orbit coupling", "program": "dft", "known_error": "In our tests on nine magnetic oxides of copper, HSE06's gap was always wider than the measured one, by 1.4 eV on average."}, "notes": ["Excitations within a partly filled d shell can absorb light far below this gap.", "Coordinates of k are in the reciprocal axes of the conventional cell.", "The remaining notes are on the crystal's structure and ground state.", "r²SCAN can choose the wrong magnetic order, or give one to a crystal that really has none."], "structure": {"cell": {"a": 6.854, "b": 6.679, "c": 17.936}, "sites": [["K", "8c", 0.034, 0.0084, 0.1743], ["Cu", "8c", 0.2163, 0.7297, 0.5034], ["P", "8c", 0.0232, 0.5141, 0.8954], ["O", "8c", 0.0264, 0.1897, 0.5474], ["O", "8c", 0.0247, 0.5891, 0.8166], ["O", "8c", 0.1349, 0.6495, 0.095], ["O", "8c", 0.2273, 0.0607, 0.42]], "relaxed_in": "r²SCAN", "starting_structure": "a measured one from the Crystallography Open Database"}, "values": {"band_gap_eV": 3.99, "gap_type": "direct", "valence_top_at": "zone-boundary point k = (0.5, 0, 0.5)", "conduction_bottom_at": "zone-boundary point k = (0.5, 0, 0.5)", "least_direct_gap_eV": 3.99, "sizes_of_the_largest_moments_within_atomic_spheres_μB": {"Cu": 0.75}}, "ground_state": {"method": "r²SCAN", "program": "dft", "energy_above_hull_meV_per_atom": 0, "band_gap_eV": 1.7, "magnetic_order": "antiferromagnetic"}, "notes_on_the_results": {"notes": ["The valence bands are as high at a point near k = (0.4, 0, 0), to within 0.01 eV.", "The conduction bands are as low at the zone-boundary point k = (0.5, 0, 0), to within 0.01 eV."]}, "run_times": {"this_property": ["HSE06 single point with band energies (56 atoms, 8 k-points, bands at 5 k-points, spin-polarised): 4.2 min on 32 vCPUs (Intel Xeon)."]}}